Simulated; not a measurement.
{"formula": "MgS", "space_group": "Fm-3m", "property": "the optical frequencies, with the atoms that move in each", "method": {"name": "lattice dynamics at Γ, starting from the crystal as relaxed in BLYP", "program": "our DFT code", "run_in": "BLYP", "as_run": ["Our DFT code calculated the vibrations at Γ by perturbation theory in BLYP, for the relaxed crystal."], "in_general": "The harmonic frequencies at the zone centre of the primitive cell are calculated in the ground state's own method and magnetic order, for a metal or an insulator. They leave out the longitudinal shift, anharmonicity and the rest of the zone, so they can't show that a crystal is stable. Against 15 or more crystals' measurements, r²SCAN's and HSE06's highest frequency was typically 2 or 3% off, more if soft. Our DFT code gives the force constants, or VASP the forces on displaced atoms, from which our own scripts take them. The scripts impose the crystal's symmetry and the acoustic sum rule, and find the modes."}, "notes": ["Our DFT code calculated the vibrations at Γ by perturbation theory in BLYP, for the relaxed crystal."], "values": {"lowest_optical_vibration_at_Γ_in_cm⁻¹": 190, "highest_vibration_at_Γ_without_the_longitudinal_shift_in_cm⁻¹": 190}, "structure": {"cell": {"a": 5.29}, "sites": [["Mg", "4a", 0, 0, 0], ["S", "4b", 0.5, 0.5, 0.5]], "relaxed_in": "BLYP", "starting_structure": "a measured one from the Crystallography Open Database"}, "notes_on_the_results": {"notes": ["Optical vibrations at Γ in cm⁻¹: 190 (×3). Its kinetic energy is 57% Mg and 43% S. In a polar crystal these are the transverse frequencies.", "Each element's frequency in cm⁻¹, if one of its atoms moved in every primitive cell, all in step, with the other atoms held, as a root mean square over sites and directions: Mg 143 and S 125. That leaves out the forces between an atom and its own copies, the nearest 3.7 Å away, so an atom that moved alone could be far faster. The root mean square of all the frequencies at Γ, with the three acoustic ones as zero, is 134 cm⁻¹."]}, "run_times": {"this_calculation": ["Our DFT code, BLYP DFPT Γ-point phonons with their ground state (2 atoms, 6×6×6 k-mesh): 2 s on 4 vCPUs (AMD EPYC)."]}}